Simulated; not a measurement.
{"formula": "Au2RhIn", "space_group": "P4/mmm", "property": "electric field gradients and quadrupole couplings", "method": {"name": "r²SCAN", "program": "dft", "known_error": "These runs use's own PAW data, which differ from the ground state's."}, "notes": ["The gradients are for atoms at rest. Vzz is the tensor's principal value of largest size. A coupling is the size of eQVzz/h, for the isotope's tabulated quadrupole moment Q (Stone, IAEA, INDC(NDS)-0833, 2021).", "Spin–orbit coupling is left out, which can move the gradients at and beside Au and In. In our tests it moved some heavy elements' by next to nothing, and Bi's in Bi₂Se₃ by over half."], "caution": "Some of these results are doubtful; see the notes after them.", "structure": {"cell": {"a": 3.985, "c": 4.285}, "sites": [["Au", "2e", 0, 0.5, 0.5], ["Rh", "1a", 0, 0, 0], ["In", "1c", 0.5, 0.5, 0]], "relaxed_in": "r²SCAN", "starting_structure": "a calculated one from the Alexandria database"}, "values": {"sites": {"Au": {"Vzz_1e21_V_per_m2": 14.8, "asymmetry": 0.92, "Vzz_axis": "at right angles to c", "isotope": "197Au", "quadrupole_coupling_size_MHz": 196, "highest_NQR_line_MHz": 111}, "Rh": {"Vzz_1e21_V_per_m2": -5.7, "asymmetry": 0.02}, "In": {"Vzz_1e21_V_per_m2": 7.93, "asymmetry": 0.0, "isotope": "115In", "quadrupole_coupling_size_MHz": 148, "highest_NQR_line_MHz": 24.7}}}, "ground_state": {"method": "r²SCAN", "program": "dft", "energy_above_hull_meV_per_atom": 17, "magnetic_order": "none"}, "notes_on_the_results": {"notes": ["By Löwdin's projections in the DFT code, Au's d orbitals hold 9.68 electrons, and dxy + dx²−y² − (dxz + dyz)/2 − dz² is +0.01, with z along the axis of Vzz. These counts move charge from anions to cations, so they compare only between sites with like neighbours, and to about 0.03 electron. A positive imbalance makes Vzz more positive, but uneven p orbitals, which aren't counted, often outweigh it.", "The gradient at Au is less sure than the known error says. Those of linear gold(I) were 11 to 38% too small, and those of square-planar gold(III) up to 1.9 mm/s off, most of all where the measured one is near zero.", "At Rh and In, a coarser mesh of k-points may change the gradient by up to a quarter, or by 0.04 × 10²¹ V/m² where it is small.", "Where the asymmetry is near 1, Vzz's sign and axis say little.", "The remaining notes are on the crystal's structure and ground state.", "The crystal's relaxation moved far from the starting structure.", "The crystal's relaxation began in space group P2/m with 4 atoms in the primitive cell, and ended within 0.03 Å of the higher symmetry of space group P4/mmm."]}, "run_times": {"this_property": ["r²SCAN single point with electric field gradients (4 atoms, 14,400 k-points): 2.5 min on 4 vCPUs (Intel Xeon).", "r²SCAN single point with electric field gradients on a coarser k-mesh as a check (4 atoms, 5,780 k-points): 48 s on 4 vCPUs (Intel Xeon).", "r²SCAN single point (4 atoms, 3,120 k-points): 65 s on 4 vCPUs (Intel Xeon).", "Together these used 18 vCPU-minutes."]}}